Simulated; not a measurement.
{"formula": "Cu2HgSnTe3S", "space_group": "Cm", "property": "lattice thermal conductivity", "of": {"temperature_K": 600}, "method": {"name": "the phonons' Boltzmann equation with three-phonon, four-phonon and isotope scattering but none by electrons, and wave-like tunnelling between branches, on forces from r²SCAN+rVV10", "program": "The DFT code, phono3py 4.13 and FourPhonon 1.3, with our own scripts for the force constants", "known_error": "In our tests near 300 K, some in PBEsol, crystals that were too anharmonic for this method or had imaginary modes came out at 0.3 to 4 times the measured value."}, "notes": ["Te and S are ordered here on sites with like surroundings, over which a real sample may mix them at random. The conductivity is the ordered model's. Scattering by disorder is left out, so the disordered alloy's may be several times lower, above all where it mixes unlike masses.", "An element's sites are numbered in the order in which the structure lists them.", "The supercells' electrons are smeared by 0.2 eV, which weakens any anomaly that comes from the Fermi surface.", "Wavevectors q are in the reciprocal axes of the conventional cell.", "The values leave out spin–orbit coupling.", "The remaining notes are on the crystal's structure and ground state.", "r²SCAN+rVV10 puts Cu's and Ag's filled d levels too high, so such a compound's gap is typically 0.6 to 1.1 eV too narrow, and can close."], "caution": "Some of these results are doubtful; see the notes after them.", "structure": {"cell": {"a": 8.547, "b": 8.579, "c": 7.306, "beta": 125.2}, "sites": [["Cu", "4b", 0, 0.2237, 0], ["Hg", "2a", 0.4779, 0, 0.4662], ["Sn", "2a", 0.0054, 0, 0.4664], ["Te", "2a", 0.6053, 0, 0.1852], ["Te", "4b", 0.1349, 0.2475, 0.765], ["S", "2a", 0.1013, 0, 0.203]], "relaxed_in": "r²SCAN+rVV10", "starting_structure": "a calculated one from the Open Quantum Materials Database"}, "values": {"conductivity_W_per_m_K": null}, "ground_state": {"method": "r²SCAN+rVV10", "program": "dft", "energy_above_hull_meV_per_atom": 35, "magnetic_order": "none"}, "notes_on_the_results": {"notes": ["The conductivity isn't settled, since in displacements as large as thermal motion's at 600 K the cubic forces are 34.5% of the harmonic ones, and we trust force constants of the lattice at rest only up to 30%. The fitted force constants give no imaginary phonon.", "Its phonons' widths are on average 8.2% of their frequencies, where we trust this perturbation theory only up to 8%. Without four-phonon scattering, whose calculated rates are unsure once they are so high, the mean width would be 3.9%. The solution itself came to 0.79 W/(m K), as a mean over directions. That and the figures below may be far off, and count as no values. In our tests, crystals that were too anharmonic mostly came out at 0.4 to 0.9 times their measured conductivities, but CuI at 4 times. The force constants were fitted to the forces in 178 randomly displaced supercells, without the long-range forces of Born charges, which need a gap.", "By direction, the solution came to 0.90 W/(m K) along a, 0.87 along b and 0.71 along c, and its principal values are 0.61, 0.87 and 0.90. The lowest lies along the normal to a and b.", "In r²SCAN+rVV10 the crystal has no gap, or one of under 0.1 eV. Heat that electrons carry, which is most of a good metal's, is left out, and so is their scattering of phonons. In our test, InAs, InSb and black phosphorus, whose calculated gaps are under 0.1 eV, came within 13% of their measured conductivities. Cu, TiC and θ-TaN came within 15% of the lattice's part in published calculations that have that scattering, but W was 4 times as high. Al was about 2 to 3.5 times as high as published even without it. TiN, HfN, TaC and NbC, which were checked for their high values, were 4 to 9 times as high as published lattice parts.", "The heat capacity is 1.50 MJ/(m³ K). In displacements as large as classical thermal motion's, the cubic forces are 34% of the harmonic ones. The strongest bonds set that figure, which says little of a loosely held atom. Over all the modes, most of which carry little heat, the phonons' widths are on average 8.2% of their frequencies, and would be 3.9% without four-phonon scattering. Four-phonon collisions make 37% of the scattering of those that carry the heat.", "Half of the heat is carried by phonons below 21 cm⁻¹, and nine tenths below 73, in a spectrum that reaches 303 and whose widest gap runs from 189 to 241. Half is carried by free paths of over 25 nm, in modes that hold 0.41% of the heat capacity. Half is carried by phonons that are faster than 1.6 km/s, and half by those that live longer than 15 ps. These medians follow whichever modes still carry the heat, so more scattering can raise them.", "By frequency, in steps of 10 cm⁻¹ from zero, the shares of the heat are 15, 31, 19, 6, 8, 7, 4, 3 and 3%, with 4% above 90. By branch, counted from the lowest at each wavevector, the first 6 carry 33, 25, 12, 6, 5 and 4%, and the other 18 together 16%.", "These are the 8 modes with the largest shares of the heat on this mesh of 1,458 wavevectors, each with its number of equivalent wavevectors, its frequency, speed and lifetime, and their joint share: branch 1 at q = (1/9, 0, 0), ×2, 8 cm⁻¹, 1.6 km/s, 180 ps, 3.4%; branch 1 at q = (1/9, 1/9, −1/9), ×4, 10 cm⁻¹, 1.8 km/s, 81 ps, 3.1%; branch 1 at q = (1/9, 1/9, 0), ×4, 11 cm⁻¹, 1.9 km/s, 75 ps, 3.1%; branch 2 at q = (0, 1/9, 0), ×2, 9 cm⁻¹, 2.0 km/s, 110 ps, 2.7%; branch 3 at q = (0, 0, 1/9), ×2, 21 cm⁻¹, 3.2 km/s, 32 ps, 2.4%; branch 2 at q = (1/9, 0, 0), ×2, 8 cm⁻¹, 1.6 km/s, 130 ps, 2.4%; branch 1 at q = (0, 1/9, 0), ×2, 6 cm⁻¹, 1.4 km/s, 210 ps, 2.4%; branch 2 at q = (1/9, 0, −1/9), ×2, 9 cm⁻¹, 1.6 km/s, 100 ps, 2.1%. The modes nearest Γ also stand for the longer waves that the mesh misses, so their shares, and those of the lowest frequencies, depend on the mesh. The four-phonon rates are sampled at random, so the lifetime and share of a mode that is scattered mostly that way can be far off.", "It would be 61% higher without four-phonon scattering, the same with one isotope of each element, and 1% lower by relaxation times, which treat every collision as resisting the flow. Tunnelling between modes gives 14% of it, or 0.11 W/(m K), which is left out of the shares of the heat above. Our own correction for the longest sound waves, which phono3py's mesh samples poorly, gives 13% of the conductivity. In grains of 100 nm, whose walls scatter every phonon, it is 0.59 W/(m K), or 75% as much. That includes 0.11 W/(m K) of tunnelling, which was calculated again with the walls' scattering added to the modes' widths. Of the heat in those grains, tunnelling aside, half is carried below 29 cm⁻¹ and nine tenths below 80, and the lowest three branches carry 57%. With tunnelling, the conductivity within such a grain is 0.67 W/(m K) along a, 0.66 along b and 0.52 along c. Tunnelling isn't calculated again for the mean values without four-phonon scattering and with one isotope of each element, but is held at 0.11 W/(m K).", "By the fitted force constants, the lowest optical mode at Γ is 35 cm⁻¹, moving the atoms mostly along a, with 51% of its kinetic energy on Hg, 31% on Te (26% on Te2) and 17% on Cu; and the lowest mode of the waves that double the cell, at q = (0, 0, 1/2), is 25 cm⁻¹, moving the atoms mostly along a, with 56% of its kinetic energy on Hg, 25% on Te (18% on Te2) and 12% on Cu. Under 40 cm⁻¹ the fit can be off by tens of cm⁻¹, and can hide a weak instability. A mode can be low because its atoms are heavy, so these shares needn't show which atom is held most loosely.", "At 600 K its phonons are strongly damped. Heat then also shifts their frequencies, which is left out, and can change the value by a third or more.", "A separate calculation of its harmonic spectrum, by frozen waves, found no imaginary mode at its own wavevectors."]}, "run_times": {"this_property": ["Drawing of randomly displaced supercells: 1 s on 4 vCPUs (AMD EPYC).", "r²SCAN+rVV10 single point, 182 runs: from 16 s (32 atoms, 16 k-points) to 1.7 min (40 atoms, 60 k-points) on 16 vCPUs, summing to 91 min.", "phono3py and FourPhonon, phonon Boltzmann transport with three-phonon scattering and randomly sampled four-phonon processes, after a fit of force constants to given forces (8 atoms, 1,458 three-phonon q-points): 4.2 min on 16 vCPUs (AMD EPYC).", "Together these used 25 vCPU-hours."]}}